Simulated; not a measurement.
{"material": "amorphous SiO₂/largely crystalline HfO₂ with an oxide layer of 50% P and 50% Y", "family": "dipole layers between amorphous silica and largely crystalline hafnia", "design": {"dopant": "P", "codopant": "Y", "share": 50}, "added_cations_1e14_per_cm2": {"P": 3.63, "Y": 3.63}, "method": "Learned potentials made this structure. NEP89 quenched the two films, and PET-MAD relaxed them, and then, with every mass set to 25 u, melted the middle of the stack at 5000 K, held it at 3200 K for 4.5 ps, cooled it to 1400 K in 9 ps and then to 100 K, and relaxed it. r²SCAN at 500 eV (PAW, Γ point, dipole correction) then relaxed it for up to 12 steps, towards 0.12 eV/Å. Atoms tagged 0 stayed where the potentials put them, and those tagged 2 moved as one body. A threshold shift is the vacuum step of a blank, which is the same stack with a layer of HfO₂, less this stack's. In trials with P alone, no chain of bonds joined the silica to the hafnia in 3 of 16 cells. The shift of such a cell is that of two separate faces with the oxide between them, and not of a bonded gate stack.", "check_against_measurements": "This method missed its check: for six elements, differences between mean shifts were 0.32 V off, where 0.25 was allowed and predicting no change gives 0.44. That supports a large change's direction, and not its size. The other quantities are unchecked. No measured shift was compared for P. Measured with Y alone, in other stacks: −0.14 V for 0.1 nm of its oxide, and −0.22 V for 0.7 nm (Zheng et al., IEEE Transactions on Electron Devices, 2022).", "limits": "There is no silicon channel, gate metal or fixed charge, and the layer was put at the interface by hand. The potentials have no explicit long-range electrostatics. PET-MAD's energies favour large dipoles more than r²SCAN's do, so it probably exaggerates differences between layers. The slab's free faces can set its gap.", "note": "This is one small glass. Its step scatters by about 0.8 V from glass to glass, so only the mean of many is a prediction. A state's shares are as the DFT code divides it among the atoms, and another division would give other shares.", "caution": "Some of these results are doubtful; see the notes after them.", "zero_of_the_shifts": "The blank only adds HfO₂ to HfO₂, which should shift nothing, yet its vacuum step lies 0.26 ± 0.05 V from that of the stack with no layer, for an unknown cause. So the zero of these shifts is unsure by about that much, and those from the blank were mostly more negative than the measured ones.", "threshold_shift_of_all_cells_V": {"mean": -0.352, "standard_error": 0.103, "cells": 126, "mean_from_the_stack_with_no_layer": -0.091}, "r2SCAN": {"vacuum_step_hafnia_less_silica_eV": -0.969, "slab_gap_eV": 4.502, "highest_filled_state_shares": {"Si": 0.0, "O": 0.94, "Hf": 0.03, "P": 0.01, "Y": 0.02}, "lowest_empty_state_shares": {"Si": 0.0, "O": 0.4, "Hf": 0.6, "P": 0.0, "Y": 0.0}, "threshold_shift_V": -0.504, "largest_force_left_eV_per_angstrom": 0.082, "dopants": {"P": {"effective_coordination_number": 3.9, "oxygen_bond_angstrom": 1.54, "share_of_its_oxygens_on_Si": 0.07, "share_of_its_oxygens_on_Hf": 0.33}, "Y": {"effective_coordination_number": 5.37, "oxygen_bond_angstrom": 2.253, "share_of_its_oxygens_on_Si": 0.09, "share_of_its_oxygens_on_Hf": 0.55}}, "Si_O_Si_bridges": 47, "oxygens_on_one_Si": 2, "O_O_bonds": 0}, "structure_from_the_learned_potentials": {"cell_angstrom": [10.5, 10.5, 30.0], "elements": "Si Si O O O O O Si O O Si O O O Si O O O Si O O Si Si O O O O Si O O O O Si O Si O Si O Si O O O O O Si O Si Si Si O O Si Si O O O O O O Si O O O O O Si O Si Si O Si O O O O Hf O Hf Hf Hf O O O O O O Hf Hf Hf O O O Hf Hf Hf O O O O O Hf O O O O Hf Hf O O Hf O Hf O O O Hf Hf O O O Hf Hf O O Hf O Hf Hf O Hf O Hf O O O O O O O O O O O O O P O O O O P Y O P O O O O O O O O O Y Y Y O P", "tags": "000111010100000011001001000110110001111011011111100000000101101100010110222122122112112112122112112122221111222212121212121111222122111111112222111111111111111111111111", "positions_angstrom": [[7.484, 8.54, 6.312], [7.099, 0.85, 6.3], [1.597, 6.34, 5.969], [4.246, 0.577, 14.651], [6.557, 2.468, 11.11], [5.27, 0.424, 12.17], [4.735, 9.194, 8.978], [2.058, 9.002, 11.808], [6.748, 2.186, 5.434], [8.215, 10.184, 14.594], [2.865, 2.581, 6.436], [6.34, 3.605, 7.544], [8.898, 7.745, 6.358], [1.711, 3.65, 6.0], [1.023, 4.974, 6.611], [5.766, 0.5, 7.2], [2.786, 5.034, 12.597], [8.113, 4.474, 11.956], [5.43, 6.338, 6.075], [4.28, 2.982, 5.796], [9.958, 1.022, 11.4], [6.027, 9.98, 8.45], [9.657, 0.68, 8.13], [0.07, 3.375, 11.373], [5.428, 6.012, 7.69], [2.886, 7.628, 7.926], [1.308, 4.886, 8.213], [3.794, 3.863, 12.071], [1.614, 6.2, 10.45], [9.919, 5.189, 6.419], [6.644, 0.203, 9.785], [0.126, 5.651, 12.518], [6.574, 5.019, 8.327], [10.076, 2.051, 8.925], [5.82, 3.424, 6.003], [1.798, 1.777, 10.238], [5.732, 1.103, 10.782], [3.635, 2.392, 12.744], [1.65, 6.112, 12.088], [6.456, 7.503, 5.645], [4.39, 1.371, 9.915], [9.71, 5.289, 10.049], [7.07, 8.876, 7.86], [2.148, 7.569, 12.619], [6.665, 4.06, 11.316], [6.473, 4.834, 9.913], [9.685, 4.711, 11.557], [3.953, 0.773, 13.105], [9.684, 9.981, 11.04], [3.097, 2.569, 8.036], [2.08, 8.963, 5.84], [1.762, 10.338, 6.67], [2.645, 7.499, 6.321], [8.332, 1.097, 7.32], [2.472, 10.2, 8.114], [7.482, 9.965, 5.5], [10.321, 6.966, 8.37], [2.74, 8.771, 10.372], [4.007, 6.961, 5.632], [0.546, 5.847, 9.295], [2.738, 10.254, 12.588], [2.395, 1.121, 5.916], [9.471, 10.049, 9.384], [3.546, 3.73, 10.461], [0.201, 0.15, 7.0], [9.241, 6.435, 7.248], [7.943, 5.784, 7.94], [0.221, 2.076, 10.445], [3.154, 8.936, 8.848], [0.493, 9.15, 11.442], [3.172, 2.377, 9.622], [5.884, 4.93, 5.347], [5.585, 4.157, 22.636], [5.588, 7.658, 22.63], [8.113, 0.664, 22.83], [0.044, 7.597, 20.349], [8.11, 7.662, 22.827], [4.329, 0.657, 24.214], [5.535, 0.772, 20.5], [9.578, 4.16, 24.225], [2.859, 7.654, 22.82], [6.912, 0.592, 19.006], [3.4, 7.709, 19.624], [0.338, 0.67, 22.632], [6.538, 4.246, 18.921], [1.415, 5.926, 20.913], [4.33, 4.156, 24.219], [5.428, 4.161, 17.061], [2.869, 9.602, 19.324], [5.619, 2.41, 24.593], [9.384, 5.98, 20.749], [0.334, 4.158, 22.642], [9.579, 7.661, 24.214], [7.856, 5.925, 19.26], [10.46, 4.161, 20.408], [3.179, 2.403, 24.648], [3.955, 4.038, 18.656], [9.533, 2.216, 20.087], [0.37, 9.412, 24.576], [9.128, 4.395, 18.881], [1.747, 9.408, 23.109], [0.336, 7.656, 22.632], [2.863, 0.661, 22.823], [3.18, 9.406, 24.634], [6.394, 7.677, 19.082], [0.165, 0.669, 20.549], [5.372, 4.09, 20.553], [1.079, 7.247, 18.655], [8.429, 5.916, 24.647], [9.582, 0.662, 24.217], [5.589, 0.668, 22.634], [1.743, 2.408, 23.122], [1.964, 7.655, 15.887], [5.618, 9.409, 24.581], [4.168, 5.721, 20.66], [6.995, 5.91, 23.119], [2.724, 2.432, 19.368], [8.11, 4.161, 22.839], [8.539, 1.215, 16.596], [3.18, 5.91, 24.645], [5.139, 7.63, 20.627], [6.997, 9.412, 23.117], [4.162, 2.414, 20.751], [9.454, 9.579, 20.186], [7.712, 9.218, 19.135], [6.702, 2.449, 21.004], [4.327, 7.655, 24.209], [1.742, 5.905, 23.121], [8.431, 9.411, 24.645], [2.68, 5.838, 19.209], [0.369, 5.912, 24.593], [6.995, 2.412, 23.124], [4.056, 0.761, 18.793], [9.004, 7.573, 18.746], [6.776, 9.398, 20.966], [4.287, 9.627, 20.751], [6.683, 5.88, 20.979], [7.09, 9.648, 16.82], [1.451, 4.079, 19.027], [1.452, 9.344, 20.882], [8.431, 2.41, 24.653], [5.618, 5.909, 24.586], [0.371, 2.407, 24.596], [2.859, 4.157, 22.836], [7.562, 5.61, 14.687], [3.361, 7.692, 16.485], [3.48, 9.047, 17.336], [5.536, 2.253, 16.996], [7.599, 3.797, 16.432], [4.851, 4.827, 15.363], [8.351, 8.831, 13.634], [7.998, 2.52, 18.355], [1.471, 2.421, 21.007], [8.029, 5.246, 16.086], [7.178, 6.047, 17.138], [9.512, 5.548, 16.264], [9.551, 9.458, 16.713], [8.567, 9.434, 12.15], [4.477, 7.801, 15.449], [3.568, 6.445, 17.382], [5.362, 4.512, 12.274], [1.499, 0.738, 19.012], [6.999, 8.168, 13.597], [5.626, 6.375, 14.193], [5.031, 0.238, 16.604], [10.426, 7.477, 16.616], [9.51, 8.088, 14.213], [8.38, 10.276, 16.188]]}, "structure_after_r2SCAN": {"cell_angstrom": [10.5, 10.5, 30.0], "elements": "Si Si O O O O O Si O O Si O O O Si O O O Si O O Si Si O O O O Si O O O O Si O Si O Si O Si O O O O O Si O Si Si Si O O Si Si O O O O O O Si O O O O O Si O Si Si O Si O O O O Hf O Hf Hf Hf O O O O O O Hf Hf Hf O O O Hf Hf Hf O O O O O Hf O O O O Hf Hf O O Hf O Hf O O O Hf Hf O O O Hf Hf O O Hf O Hf Hf O Hf O Hf O O O O O O O O O O O O O P O O O O P Y O P O O O O O O O O O Y Y Y O P", "tags": "000111010100000011001001000110110001111011011111100000000101101100010110222122122112112112122112112122221111222212121212121111222122111111112222111111111111111111111111", "positions_angstrom": [[7.484, 8.54, 6.312], [7.099, 0.85, 6.3], [1.597, 6.34, 5.969], [3.984, 0.595, 14.495], [6.585, 2.426, 11.108], [5.159, 0.42, 12.111], [4.735, 9.194, 8.978], [1.949, 9.005, 11.744], [6.748, 2.186, 5.434], [7.832, 10.191, 14.15], [2.865, 2.581, 6.436], [6.34, 3.605, 7.544], [8.898, 7.745, 6.358], [1.711, 3.65, 6.0], [1.023, 4.974, 6.611], [5.766, 0.5, 7.2], [2.828, 5.12, 12.503], [8.145, 4.391, 11.922], [5.43, 6.338, 6.075], [4.28, 2.982, 5.796], [9.971, 0.95, 11.352], [6.027, 9.98, 8.45], [9.657, 0.68, 8.13], [0.099, 3.333, 11.373], [5.428, 6.012, 7.69], [2.886, 7.628, 7.926], [1.308, 4.886, 8.213], [3.764, 3.884, 11.992], [1.597, 6.236, 10.418], [9.919, 5.189, 6.419], [6.643, 0.194, 9.78], [0.136, 5.624, 12.497], [6.574, 5.019, 8.327], [10.076, 2.051, 8.925], [5.82, 3.424, 6.003], [1.804, 1.729, 10.213], [5.721, 1.097, 10.761], [3.524, 2.419, 12.625], [1.629, 6.137, 12.042], [6.456, 7.503, 5.645], [4.41, 1.408, 9.87], [9.725, 5.244, 10.036], [7.07, 8.876, 7.86], [2.126, 7.594, 12.567], [6.687, 4.018, 11.3], [6.508, 4.808, 9.903], [9.702, 4.664, 11.542], [3.795, 0.802, 12.956], [9.621, 9.938, 10.931], [3.097, 2.569, 8.036], [2.08, 8.963, 5.84], [1.762, 10.338, 6.67], [2.645, 7.499, 6.321], [8.332, 1.097, 7.32], [2.472, 10.2, 8.114], [7.482, 9.965, 5.5], [10.321, 6.966, 8.37], [2.688, 8.767, 10.344], [4.007, 6.961, 5.632], [0.536, 5.838, 9.283], [2.562, 10.323, 12.44], [2.395, 1.121, 5.916], [9.452, 10.017, 9.297], [3.475, 3.764, 10.392], [0.201, 0.15, 7.0], [9.241, 6.435, 7.248], [7.943, 5.784, 7.94], [0.236, 2.038, 10.439], [3.154, 8.936, 8.848], [0.373, 9.044, 11.39], [3.16, 2.374, 9.608], [5.884, 4.93, 5.347], [4.908, 4.187, 22.042], [4.91, 7.687, 22.035], [7.435, 0.694, 22.236], [-0.573, 7.623, 19.774], [7.432, 7.692, 22.233], [3.651, 0.687, 23.619], [4.856, 0.797, 19.928], [8.901, 4.19, 23.631], [2.181, 7.684, 22.226], [6.171, 0.539, 18.366], [2.763, 7.724, 19.076], [-0.339, 0.7, 22.038], [5.908, 4.363, 18.367], [0.767, 5.953, 20.324], [3.653, 4.185, 23.624], [4.848, 4.259, 16.528], [2.226, 9.613, 18.754], [4.941, 2.439, 23.999], [8.745, 6.014, 20.173], [-0.343, 4.187, 22.048], [8.901, 7.69, 23.62], [7.244, 5.97, 18.698], [9.817, 4.181, 19.818], [2.502, 2.433, 24.054], [3.32, 4.055, 18.073], [8.875, 2.222, 19.498], [-0.307, 9.442, 23.982], [8.482, 4.412, 18.318], [1.07, 9.438, 22.515], [-0.341, 7.686, 22.037], [2.185, 0.69, 22.228], [2.502, 9.435, 24.04], [5.777, 7.708, 18.502], [-0.474, 0.704, 19.953], [4.715, 4.122, 19.967], [0.49, 7.286, 18.085], [7.752, 5.945, 24.052], [8.905, 0.691, 23.622], [4.912, 0.697, 22.04], [1.065, 2.437, 22.528], [1.466, 7.7, 15.368], [4.941, 9.438, 23.986], [3.517, 5.738, 20.083], [6.317, 5.94, 22.524], [2.077, 2.462, 18.784], [7.433, 4.19, 22.245], [7.992, 1.242, 16.13], [2.503, 5.94, 24.05], [4.506, 7.649, 20.04], [6.32, 9.442, 22.523], [3.495, 2.455, 20.186], [8.818, 9.606, 19.648], [7.112, 9.224, 18.602], [6.051, 2.469, 20.364], [3.65, 7.685, 23.614], [1.065, 5.934, 22.527], [7.754, 9.441, 24.051], [2.058, 5.862, 18.628], [-0.308, 5.942, 23.998], [6.317, 2.441, 22.53], [3.42, 0.804, 18.258], [8.409, 7.614, 18.173], [6.122, 9.438, 20.396], [3.635, 9.645, 20.175], [6.03, 5.928, 20.404], [6.807, 9.541, 16.366], [0.812, 4.112, 18.448], [0.804, 9.362, 20.298], [7.753, 2.44, 24.058], [4.941, 5.939, 23.991], [-0.307, 2.437, 24.001], [2.182, 4.186, 22.242], [7.074, 5.675, 14.133], [2.86, 7.738, 15.972], [2.978, 9.066, 16.84], [5.097, 2.354, 16.638], [7.036, 3.843, 15.868], [4.362, 4.862, 14.788], [7.944, 8.826, 13.254], [7.296, 2.572, 17.811], [0.808, 2.452, 20.413], [7.482, 5.285, 15.54], [6.58, 6.086, 16.553], [8.955, 5.574, 15.779], [9.292, 9.609, 16.197], [8.356, 9.397, 11.823], [3.993, 7.848, 14.966], [3.044, 6.461, 16.842], [5.329, 4.473, 12.149], [0.873, 0.761, 18.434], [6.577, 8.233, 13.102], [5.135, 6.48, 13.702], [4.713, 0.27, 16.406], [9.903, 7.507, 16.055], [9.021, 8.01, 13.895], [8.027, 10.296, 15.739]]}, "notes_on_the_results": {"known_limit": "The melt's height was fixed by an assumed volume for each oxide, mostly near its crystal's, so the added thickness largely repeats that input, and says little about which volumes suit a glass. Also, the blank's own HfO₂ opens about two Si–O–Si bridges a cell, and leaves about four more oxygens on one Si, so a gain in bridges against the blank needn't mean that a layer makes any. "}, "run_times": ["melt and quench of 2 cells with the learned potential PET-MAD, 64 runs (168 atoms): 2,067 to 4,628 s each on 4 vCPUs (AMD EPYC, Intel Xeon).", "r²SCAN relaxation, 128 runs (168 atoms): 126 to 1,154 s each on 16 vCPUs (AMD EPYC, Intel Xeon).", "HSE06 single point, 4 runs (168 atoms): 426 to 1,003 s each on 16 vCPUs (AMD EPYC, Intel Xeon)."]}